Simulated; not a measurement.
{"film": "amorphous In–Ga–Zn oxide (In:Ga:Zn = 2:1:2)", "defect": "an oxygen vacancy", "method": "Plane-wave PAW DFT in VASP 6.6.1, with the potentials In_d, Ga_d_GW, Zn, O and H, at 450 eV, in a periodic amorphous cell of about 72 metal atoms, made self-consistent at the one k-point (¼, ¼, ¼). Each run begins with a rough one in PBEsol, which in a charged cell gives a BRMIX warning, as it starts from neutral atoms. Every run is a single point at a structure that r²SCAN relaxed in our DFT code, in a cell that a learned potential had quenched. A defect's structure is a minimum from a search about one site. It needn't be the lowest there, nor its charge the stable one. The cell has one defect for about 100 O, and a uniform background cancels any charge. Its O are matched to the perfect film's by the least movement, which also names any vacant site, and a distance from the defect is from the nearest of that site and its H. The O K edge is the absorption of X-rays by one O's 1s electron, in the dipole approximation, as the mean of three polarisations. The cell is made self-consistent, without spin, with a whole 1s electron or half of one taken from that O and from the cell, in the meta-GGA r²SCAN or LAK. With that density held, the empty levels are found at four special k-points. A line's energy is its level, plus the cost in total energy of the whole hole in the same functional, plus one constant for each method, which puts crystalline ZnO's highest peak at 537.6 eV, the median of seven published spectra, which span 1.1 eV. Lines are Gaussians, 1 eV wide at half height, and there are no vibrations or excitations of a second electron. Everything is for 528 to 548 eV. The edge is where the cross-section first reaches 0.25 Mb, the mean energy is weighted by it, and a peak is a maximum that stands out by 3% of the highest. An initial-state shift is the depth of r²SCAN's 1s level with no hole, less the mean in the perfect cell. For that, the levels of the half of the atoms that lie furthest from the defect are aligned with the perfect cell's. The O is the hydroxyl's, or at a vacancy the one within 4 Å whose level the vacancy changes most, up or down. It's compared with the O at the same site of the perfect film. A film's spectrum would be the mean over all its O. The initial-state shifts aren't corrected for the charged defect's periodic images or background. In, Ga and Zn count as bonded to O within 2.65, 2.35 and 2.5 Å, and to H within 2.45, 2.2 and 2.25, and H to O within 1.3.", "film's_making": "The film is modelled by 7 cubic, periodic and stoichiometric cells of 161 atoms, with no surface and no hydrogen of their own. A learned potential cooled each from a melt, at 10 K/ps from 1,900 to 700 K, at no pressure. 1 more of this film's cells was dropped for beginning to crystallise. r²SCAN relaxed the cells to zero pressure, though a cube keeps a shear stress of about 1 GPa, and aged them: it put a vacancy (neutral, and +2) or a proton at each O, or a hydride beside each metal atom, relaxed, undid that and relaxed again, and kept any form that was over 0.04 eV lower with no O–O or metal–metal bond. A wider search can still find lower ones. A sputtered or ALD film isn't made so, and its structure may differ.", "known_errors": "At three sites in r²SCAN with a whole hole, a 3×3×3 mesh in place of the four k-points changed the cross-section by 1% on average, and moved the edge and peaks by at most 0.1 eV, though a faint peak can come or go. No larger cell was tried, and no second code has repeated a spectrum.", "lab_check": "Six measured peaks of crystalline β-Ga₂O₃, In₂O₃ and Mg(OH)₂ were compared with our nearest ones. On the scale that we had fixed beforehand, from the highest peaks of ZnO and MgO, r²SCAN's with a whole hole were 1.0 eV off on average, or 30% of the peaks' spacing, which misses our bar of 15%. That matched different peaks of MgO, so after seeing the spectra we set the scale here on ZnO alone. On it the miss is 0.5 eV (15%) with a whole hole in either functional, which is no fresh test. Half a hole does as well on the oxides, but gives no separate first peak in the hydroxide. The heights weren't checked, and we found no measured spectrum of a film like these or of a defect.", "series": "O K edges: oxygen vacancies in amorphous In–Ga–Zn oxide (In:Ga:Zn = 2:1:2)", "cell": {"name": "cell 6, site 87", "atoms_with_no_defect": "In28 Ga14 Zn28 O91", "side_Å": 12.82, "film's_density_g/cm³": 6.03}, "charge": "+2", "metals_about_the_vacant_site_in_the_perfect_film": "In3", "atoms_within_4_Å_of_the_defect_or_described_below,_by_their_numbers_in_this_cell,_xyz_in_Å": "the vacant site: 0.00 0.00 0.00; O 138: 1.18 -0.37 1.89; In 12: -0.13 1.57 -1.71; In 14: 2.30 -0.45 0.21; In 9: -0.51 0.69 2.33; O 93: 1.87 1.39 -0.88; O 128: -0.30 -0.28 -2.69; O 145: 1.77 -2.02 -1.16; O 105: -3.12 -0.40 -0.13; Zn 43: -2.32 -1.96 0.90; O 74: -1.83 -0.94 2.47; O 76: 0.71 2.57 1.91; O 124: -2.03 1.97 1.71; O 114: -0.84 -3.19 0.51; O 131: -2.28 1.54 -1.93; In 21: -0.20 -3.06 -1.42; O 156: -0.25 3.34 -0.60; Zn 46: 1.58 3.09 0.18; In 17: -3.26 1.76 -0.03; In 26: -2.84 -0.58 -2.30; Zn 69: 1.62 -1.48 -3.10; O 113: -2.17 -2.59 -2.06", "about_this_form": ["The film doesn't go back once this defect is undone, so its changes include a lasting rearrangement."], "O": "atom 76", "is": "the most changed O within 4 Å", "neighbours_(and_how_many_O_each_metal_has)": "Ga at 1.82 Å (4 O), Zn at 2.01 Å (4 O), In at 2.28 Å (5 O), In at 2.46 Å (6 O)", "from_the_defect_Å": 3.28, "in_the_perfect_film": "Ga at 1.85 Å (5 O), Zn at 1.97 Å (4 O), In at 2.20 Å (6 O), In at 2.58 Å (6 O)", "moved_from_there_Å": 0.33, "initial-state_shift_in_r²SCAN_eV": 0.34, "of_which_the_change_from_the_perfect_film_eV": 0.81, "absorption_in_the_perfect_film": {"cross-section_in_Mb_at_every_0.5_eV_from_528_eV": {"r²SCAN, whole hole": "0.00 0.00 0.00 0.00 0.00 0.02 0.05 0.11 0.23 0.43 0.70 0.92 1.06 1.00 0.86 0.79 0.69 0.61 0.66 0.75 0.74 0.72 0.69 0.66 0.59 0.50 0.43 0.41 0.46 0.51 0.48 0.41 0.38 0.38 0.38 0.37 0.35 0.33 0.33 0.33 0.32", "r²SCAN, half a hole": "0.00 0.00 0.00 0.01 0.02 0.04 0.08 0.15 0.26 0.41 0.59 0.83 1.01 1.01 0.98 0.92 0.80 0.75 0.82 0.86 0.86 0.86 0.88 0.85 0.74 0.61 0.53 0.55 0.61 0.61 0.54 0.51 0.51 0.50 0.47 0.44 0.40 0.38 0.37 0.36 0.34", "LAK, whole hole": "0.00 0.00 0.00 0.00 0.01 0.02 0.05 0.11 0.23 0.43 0.68 0.89 1.04 0.99 0.85 0.77 0.68 0.60 0.62 0.71 0.72 0.69 0.65 0.62 0.56 0.48 0.43 0.40 0.44 0.49 0.47 0.40 0.38 0.39 0.38 0.36 0.35 0.33 0.31 0.32 0.31"}, "peaks_in_eV_(and_Mb)": {"r²SCAN, whole hole": "534.1 (1.07), 537.6 (0.75), 542.5 (0.51)", "r²SCAN, half a hole": "534.2 (1.03), 539.1 (0.88), 542.3 (0.62)", "LAK, whole hole": "534.1 (1.05), 537.8 (0.72), 542.6 (0.49)"}, "edge_eV": {"r²SCAN, whole hole": 532.07, "r²SCAN, half a hole": 531.97, "LAK, whole hole": 532.05}, "mean_energy_eV": {"r²SCAN, whole hole": 538.62, "r²SCAN, half a hole": 538.86, "LAK, whole hole": 538.6}}, "absorption_with_the_defect": {"cross-section_in_Mb_at_every_0.5_eV_from_528_eV": {"r²SCAN, whole hole": "0.00 0.00 0.00 0.00 0.00 0.01 0.02 0.08 0.23 0.47 0.72 0.91 1.00 1.13 1.09 0.96 0.87 0.81 0.74 0.66 0.67 0.70 0.69 0.57 0.48 0.43 0.40 0.39 0.40 0.41 0.40 0.36 0.33 0.31 0.31 0.32 0.31 0.30 0.32 0.33 0.35", "r²SCAN, half a hole": "0.00 0.00 0.00 0.00 0.01 0.02 0.06 0.13 0.24 0.41 0.61 0.74 0.93 1.10 1.15 1.11 1.07 1.04 0.95 0.84 0.88 0.96 0.88 0.74 0.63 0.55 0.51 0.51 0.54 0.53 0.48 0.43 0.40 0.39 0.39 0.37 0.35 0.35 0.35 0.36 0.38", "LAK, whole hole": "0.00 0.00 0.00 0.00 0.00 0.01 0.03 0.10 0.27 0.49 0.69 0.85 1.00 1.15 1.07 0.92 0.83 0.79 0.71 0.62 0.63 0.67 0.66 0.54 0.47 0.41 0.38 0.39 0.40 0.41 0.39 0.35 0.32 0.31 0.31 0.31 0.30 0.30 0.31 0.32 0.34"}, "peaks_in_eV_(and_Mb)": {"r²SCAN, whole hole": "534.6 (1.14), 538.7 (0.71)", "r²SCAN, half a hole": "534.9 (1.15), 538.5 (0.96)", "LAK, whole hole": "534.6 (1.15), 538.7 (0.68)"}, "edge_eV": {"r²SCAN, whole hole": 532.04, "r²SCAN, half a hole": 532.02, "LAK, whole hole": 531.95}, "mean_energy_eV": {"r²SCAN, whole hole": 538.3, "r²SCAN, half a hole": 538.57, "LAK, whole hole": 538.27}}, "change_from_the_perfect_film_eV": {"edge": {"r²SCAN, whole hole": -0.03, "r²SCAN, half a hole": 0.05, "LAK, whole hole": -0.1}, "mean energy": {"r²SCAN, whole hole": -0.32, "r²SCAN, half a hole": -0.29, "LAK, whole hole": -0.33}}, "run_times": ["r²SCAN ground state, with core levels and field gradients, in VASP, 2 runs (160 to 161 atoms): 481 to 663 s each on 16 vCPUs (AMD EPYC, Intel Xeon).", "r²SCAN single point with a core hole, and its absorption at that density, in VASP, 2 runs (160 to 161 atoms): 1,884 to 2,570 s each on 16 vCPUs (AMD EPYC, Intel Xeon).", "r²SCAN single point with half a core hole, and its absorption at that density, in VASP, 2 runs (160 to 161 atoms): 1,558 to 1,856 s each on 16 vCPUs (AMD EPYC).", "LAK single point with a core hole, and its absorption at that density, in VASP, 2 runs (160 to 161 atoms): 1,594 to 3,056 s each on 16 vCPUs (AMD EPYC, Intel Xeon).", "LAK ground state, with core levels and field gradients, in VASP, 2 runs (160 to 161 atoms): 690 to 859 s each on 16 vCPUs (Intel Xeon)."]}